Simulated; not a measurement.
{"formula": "Rb2Cd3O4", "space_group": "C2/c", "property": "orbital make-up of the electronic states", "method": {"name": "r²SCAN, with Löwdin's projections of the states", "program": "our DFT code", "known_error": "In our tests on 61 crystals, our DFT code and VASP agreed within 0.05 eV on a centre and 1 point on a share nine times in ten, but another choice of orbitals often changes a share by 10 to 60% of itself, and typically moves a centre by 0.1 eV, or by 0.3 for an early metal's d and 0.7 for a metal's p."}, "notes": ["Our DFT code projects the states on free atoms' orbitals, made orthogonal by Löwdin's method, and our own script averages over energy, so counts and shares are approximate.", "A shell's centre is the mean energy of the middle 80% of its filled states, over all its element's atoms, and its marks are the means around their 10% and 90% points. Its count includes its share of the bonds, so a formally empty shell has one too.", "What a shell has below the lowest energy that is counted, as in the 2s bands of N, O and F, is left out, so its count can be short.", "In our tests against measurement (in arXiv:1505.05245 and arXiv:2007.11150), r²SCAN put the d states of Zn and Cd 1.6 to 3.2 eV too high.", "Energies are from the valence-band top, and states are counted down to −12 eV, or −17 for Rb 4p and Cd 4d. A shell may have gaps between its marks, so its centre is a mean and needn't be a level. Weight in a distant band can pull a mark far out, and the centre too.", "The shares of the highest filled and the lowest empty state are means over any states that are degenerate with them. Those within 0.3 eV can differ, since a flatter band nearby can outweigh that state.", "These states are calculated without spin–orbit coupling, which would split Rb 4p.", "The remaining notes are on the crystal's structure and ground state.", "The gap of an oxide of Zn, Cd, In or tetravalent Sn in r²SCAN is often half the real one."], "caution": "Some of these results are doubtful; see the notes after them.", "values": {"filled_shells": {"Rb 4p": {"electrons_per_atom": 6.0, "centre_eV": -10.25, "lower_mark_eV": -10.7, "upper_mark_eV": -10.0}, "Cd 4d": {"electrons_per_atom": 9.9, "centre_eV": -6.71, "lower_mark_eV": -7.2, "upper_mark_eV": -5.4}, "O 2p": {"electrons_per_atom": 5.3, "centre_eV": -1.47, "lower_mark_eV": -4.5, "upper_mark_eV": -0.4}}, "shares_within_0.3_eV_of_the_valence_band_top_percent": {"O 2p": 88, "Cd 4d": 10, "the rest": 3}, "shares_within_0.3_eV_of_the_conduction_band_bottom_percent": {"O 2p": 20, "Cd 4d": 1, "the rest": 78}, "shares_of_the_highest_filled_state_percent": {"O 2p": 89, "Cd 4d": 9, "the rest": 2}, "shares_of_the_lowest_empty_state_percent": {"O 2p": 15, "Cd 4d": 1, "the rest": 84}}, "structure": {"cell": {"a": 15.849, "b": 6.902, "c": 6.406, "beta": 104.84}, "sites": [["Rb", "8f", 0.1175, 0.11, 0.4751], ["Cd", "4e", 0, 0.5264, 0.25], ["Cd", "8f", 0.1867, 0.3852, 0.0818], ["O", "8f", 0.0504, 0.3049, 0.0497], ["O", "8f", 0.2283, 0.3634, 0.7792]], "relaxed_in": "r²SCAN", "starting_structure": "a guess, made by putting other elements into another crystal's structure, and relaxing or resizing it with learned potentials"}, "ground_state": {"method": "r²SCAN", "program": "our DFT code", "energy_above_hull_meV_per_atom": 4, "magnetic_order": "none"}, "notes_on_the_results": {"notes": ["The highest energy at which Rb 4p holds most of the states is −9.89 eV, and the next band begins 2.50 eV above that.", "The rest of the states lies in shells that aren't named, such as most elements' outer s, or in no orbital, as between the atoms. At the conduction-band bottom it is so large that the named shells are a poor description. Most metals' empty p shells aren't projected on, so their neighbours' counts and shares take in part of that weight."]}, "run_times": {"this_property": ["Our DFT code, r²SCAN single point with density of states (18 atoms, 4×4×4 k-mesh, 9×9×9 k-mesh for the density of states): 49 s on 16 vCPUs (Intel Xeon)."]}}